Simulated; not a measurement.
{"formula": "LiLa2HO3", "space_group": "Immm", "property": "electronic permittivity and Born charges", "method": {"name": "HSE06 perturbation theory, with the ions held, on the structure from r²SCAN", "program": "dft", "known_error": "In our tests of HSE06 on 19 crystals without moments, the electronic permittivity was typically 2% from the measured one, and at worst 35% too low, but no tested crystal was molecular or hydrogen-bonded."}, "notes": ["The indices and the reflectance, at normal incidence, hold well below the gap and above the vibrations, and the polarisability is by Clausius and Mossotti's relation. A single permittivity is a mean over directions, and the single index and the reflectance follow from the mean electronic permittivity. The principal indices are listed lowest first, and the birefringence is their spread.", "Tensors have x along a and y in the plane of a and b, and a Born tensor is that of the atom at its site's listed position, with a row for each direction of the field. An element's sites are numbered in the structure's order.", "The structure's stability wasn't tested in HSE06.", "The remaining notes are on the crystal's structure and ground state.", "The gap in r²SCAN is typically 20 to 30% too narrow, by our tests."], "structure": {"cell": {"a": 3.569, "b": 3.77, "c": 12.906}, "sites": [["Li", "2a", 0, 0, 0], ["La", "4i", 0, 0, 0.3636], ["O", "2d", 0.5, 0, 0.5], ["O", "4i", 0, 0, 0.1768], ["H", "2b", 0, 0.5, 0.5]], "relaxed_in": "r²SCAN", "starting_structure": "a calculated one from the Materials Project"}, "values": {"electronic_permittivity": 4.66, "refractive_index": 2.16, "principal_refractive_indices": [2.108, 2.147, 2.22], "birefringence": 0.112, "reflectance_below_the_gap": 0.135, "electronic_polarisability_Å3_per_formula_unit": 11.4, "electronic_permittivity_tensor": [[4.61, 0, 0], [0, 4.44, 0], [0, 0, 4.93]], "born_charges_e": [{"site": "Li", "mean": 0.92, "tensor": [[0.93, 0, 0], [0, 0.88, 0], [0, 0, 0.97]]}, {"site": "La", "mean": 4.04, "tensor": [[4.03, 0, 0], [0, 3.67, 0], [0, 0, 4.43]]}, {"site": "O1", "mean": -2.64, "tensor": [[-3.18, 0, 0], [0, -1.88, 0], [0, 0, -2.87]]}, {"site": "O2", "mean": -2.72, "tensor": [[-2.6, 0, 0], [0, -2.65, 0], [0, 0, -2.9]]}, {"site": "H", "mean": -0.94, "tensor": [[-0.6, 0, 0], [0, -1.06, 0], [0, 0, -1.15]]}]}, "ground_state": {"method": "r²SCAN", "program": "dft", "energy_above_hull_meV_per_atom": 0, "magnetic_order": "none"}, "run_times": {"this_property": ["HSE06 single point (7 atoms, 32 k-points): 6 s on 16 vCPUs (AMD EPYC).", "HSE06 DFPT permittivity and Born charges with their ground state (7 atoms, 32 k-points, further k-points of its own for the field's response): 20 s on 16 vCPUs (AMD EPYC).", "Together these used 6.9 vCPU-minutes."]}}